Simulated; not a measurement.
{"formula": "La3EuO4Cl4", "space_group": "Pmm2", "property": "Mössbauer parameters", "of": {"nucleus": "151Eu"}, "method": {"name": "r²SCAN", "program": "dft", "known_error": "In our tests its isomer shifts missed 26 measured ones by 1.3 mm/s on average, of a range of 14."}, "notes": ["The parameters are for atoms at rest. Velocities are for the γ ray of 21.54 keV. The coupling is eQVzz, for the ground level's tabulated quadrupole moment Q of +903 mb (Stone, IAEA, INDC(NDS)-0833, 2021).", "The isomer shift is against EuF₃, from the density at the nucleus by a straight line that is fitted to the measured shifts of 26 sites. It spreads the shifts of Eu(II) about half as widely again as they are measured. For Eu(III) it has held only in oxides and a fluoride. Beside Cl and Br, r²SCAN left that ion partly divalent, and its shift 4 mm/s too low. We haven't compared this nucleus's calculated couplings with measured ones.", "Spin–orbit coupling is left out, which can move the gradients at and beside Eu. In our tests it moved some heavy elements' by next to nothing, and Bi's in Bi₂Se₃ by over half.", "The gradients are those of the magnetic state, whose order, uneven filling of the orbitals or slight distortion can give a site a gradient or an asymmetry that the structure's symmetry forbids.", "The remaining notes are on the crystal's structure and ground state.", "r²SCAN puts Eu's filled 4f levels too high, which narrows the gap of a compound of divalent Eu or closes it, and its volume can be 5% too small. It also binds trivalent Eu too weakly, by about 0.6 eV for each Eu atom beyond its usual error, in our test against measurement.", "Beside the open 4f shell of trivalent Ce, Eu or Yb, the gap in r²SCAN usually opens at the 4f levels, and was 4 to 8 times too narrow in our tests on five oxides.", "r²SCAN can choose the wrong magnetic order, or give one to a crystal that really has none."], "caution": "The crystal's structure or ground state is in some doubt; see the notes after the results.", "values": {"sites": {"Eu": {"isomer_shift_mm_per_s": 0.6, "quadrupole_coupling_mm_per_s": null}}}, "structure": {"cell": {"a": 4.076, "b": 8.146, "c": 6.937}, "sites": [["La", "1a", 0, 0, 0], ["La", "2h", 0.5, 0.2521, 0.3536], ["Eu", "1b", 0, 0.5, 0.0108], ["O", "1c", 0.5, 0, 0.177], ["O", "1d", 0.5, 0.5, 0.1748], ["O", "2g", 0, 0.2555, 0.1759], ["Cl", "1a", 0, 0, 0.5452], ["Cl", "1b", 0, 0.5, 0.5513], ["Cl", "2h", 0.5, 0.2538, 0.8115]], "relaxed_in": "r²SCAN", "starting_structure": "a guess, made by putting other elements into another crystal's structure, and relaxing or resizing it with learned potentials"}, "ground_state": {"method": "r²SCAN", "program": "dft", "energy_above_hull_meV_per_atom": 7, "magnetic_order": "ferromagnetic", "kind_of_order_is_decided_in_this_method": false}, "notes_on_the_results": {"notes": ["At Eu the calculation gives a quadrupole coupling eQVzz of +15.25 mm/s, from Vzz = +12.1 along c and η = 0.18, with Vzz in 10²¹ V/m².", "No quadrupole coupling is given as a value, since the f shell isn't half full, and this calculation can't be relied on for which of its orbitals are filled.", "No hyperfine field is given, since in our tests at Eu and Gd its contact part was 3 to 8 times the whole measured field.", "The remaining notes are on the crystal's structure and ground state.", "Its Eu has a moment of about 6 μB, which marks it as trivalent, or nearly so. The real trivalent ion has no moment in its ground state, since its orbital moment, which is left out here, cancels its spin. r²SCAN also puts its one empty majority-spin 4f level at or just above the Fermi level, which closes any real gap or makes it far too narrow.", "The magnetic order is undecided, since the lowest states are too close to rank with confidence."]}, "run_times": {"this_property": ["r²SCAN single point with electric field gradients (12 atoms, 200 k-points, spin-polarised): 43 s on 16 vCPUs (Intel Xeon)."]}}